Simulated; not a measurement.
{"formula": "HfZrV4", "space_group": "F222", "property": "altermagnetism and spin splitting", "method": {"name": "r²SCAN", "program": "dft", "known_error": "Its classing of a given order agreed with a second analysis for all 137 antiferromagnets in our tests, so it is as sure as the calculated order and structure."}, "notes": ["The values leave out spin–orbit coupling.", "The remaining notes are on the crystal's structure and ground state.", "r²SCAN can give a metal moments that are too large, or that the real one lacks, and can choose the wrong order."], "caution": "Some of these results are doubtful; see the notes after them.", "values": {"is_altermagnet": false, "largest_spin_moment_within_a_sphere_μB": 1.17, "best_other_order_less_best_altermagnet_meV_per_magnetic_atom": -1.7}, "structure": {"cell": {"a": 6.838, "b": 7.723, "c": 7.737}, "sites": [["Hf", "4a", 0, 0, 0], ["Zr", "4c", 0.25, 0.25, 0.25], ["V", "16k", 0.125, 0.128, 0.6223]], "relaxed_in": "r²SCAN", "starting_structure": "a calculated one from the Materials Project"}, "ground_state": {"method": "r²SCAN", "program": "dft", "energy_above_hull_meV_per_atom": 49, "magnetic_order": "antiferromagnetic"}, "notes_on_the_results": {"notes": ["In the calculated order, spins are parallel out to 2.55 Å, and opposed in all of the V–V pairs at 2.61 Å and in all at 2.73 Å. The real crystal's pattern can be another.", "It isn't an altermagnet, since a translation takes one spin's atoms to the other's, which makes the two spins' bands the same at every k-point. Of the orders that were searched, the best altermagnet lies within 4 meV per V of it, which is too close to rank.", "The remaining notes are on the crystal's structure and ground state.", "The crystal's structure is within 0.1 Å of space group I-4m2.", "The crystal's relaxation began in space group F-43m with 6 atoms in the primitive cell, and didn't keep that symmetry.", "Against the structure on which the magnetic orders were first compared, the lowest one's relaxation strains the crystal by up to 8.1%."]}}